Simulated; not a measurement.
{"formula": "SnGe2I6", "space_group": "C2/m", "property": "one free layer's structure and bands, and the energy to peel it off the crystal", "method": {"name": "r²SCAN+rVV10, with HSE06 for the gap that is marked so", "program": "dft", "known_error": "In our tests its exfoliation energies lay within the wide scatter of measurements for three crystals and 35% under the one measurement for a fourth, the gaps of 11 monolayers were on average a fifth narrower than tunnelling spectra give on a substrate (which itself narrows them), and the ionisation energies of three dichalcogenides were within 0.15 eV of the usual values on a substrate, so that with the narrow gaps their affinities came out 0.4 to 0.6 eV too large, while wide-gap BN's ionisation energy was 1.5 eV too small. Those tests were all without HSE06."}, "notes": ["Here k is in the reciprocal vectors of the layer's cell.", "The layer's other figures leave out spin–orbit coupling.", "The shortest contact between the crystal's layers is I–I.", "The layer was relaxed with about 14 Å of vacuum between its images, keeping its symmetry, and wasn't tested for distortions or unstable vibrations. Its cell is converged to about 0.3% by its stress, with any steps made between relaxations in fixed cells.", "The space group and the ground state are the bulk crystal's, as are the sizes of the errors in the later notes, though their warnings about the method hold for the layer too.", "The remaining notes are on the crystal's structure and ground state.", "The gap of a halide in r²SCAN+rVV10 is typically 25 to 35% too narrow, by our tests.", "With spin–orbit coupling a gap in r²SCAN+rVV10 is usually too narrow, so it needn't be nearer the real one than the gap without."], "caution": "Some of these results are doubtful; see the notes after them.", "values": {"exfoliation_energy_meV_per_Å2": 12.5, "exfoliation_energy_meV_per_atom": 67, "exfoliation_energy_from_a_better_stacking_meV_per_Å2": 13.0, "layer_band_gap_eV": 2.14, "layer_gap_is_direct": false, "layer_least_direct_gap_eV": 2.37, "layer_valence_top_at": "a point near k = (0.05, 0.47)", "layer_conduction_bottom_at": "Γ", "layer_band_gap_hse06_eV": 2.51, "layer_band_gap_with_spin_orbit_eV": 2.01, "layer_ionisation_energy_eV": 5.81, "layer_electron_affinity_eV": 3.67, "layer_magnetic_order": "none", "layer_thickness_between_outermost_nuclei_Å": 3.73, "layer_strain_when_freed_percent": 0.0, "layer_spacing_in_the_crystal_Å": 7.02, "shortest_contact_between_layers_Å": 4.05}, "structure": {"free_layer": {"layer_group_in_its_standard_setting": "c2/m11", "cell": {"a": 4.294, "b": 11.422, "gamma": 100.83}, "columns": ["element", "x", "y", "height_Å"], "atoms": [["Sn", 0.0, 0.0, 0.0], ["Ge", 0.3315, 0.663, -0.008], ["Ge", 0.6685, 0.3371, 0.008], ["I", 0.5617, 0.1235, -1.864], ["I", 0.8831, 0.7663, -1.786], ["I", 0.2228, 0.4457, -1.715], ["I", 0.7772, 0.5543, 1.715], ["I", 0.1169, 0.2337, 1.786], ["I", 0.4383, 0.8765, 1.864]], "relaxed_in": "r²SCAN+rVV10"}, "bulk_crystal": {"cell": {"a": 18.625, "b": 4.294, "c": 8.67, "beta": 102.89}, "sites": [["Sn", "2a", 0, 0, 0], ["Ge", "4i", 0.3313, 0, 0.6627], ["I", "4i", 0.1744, 0, 0.0957], ["I", "4i", 0.1674, 0, 0.5811], ["I", "4i", 0.4988, 0, 0.7328]], "relaxed_in": "r²SCAN+rVV10", "starting_structure": "a calculated one from the Alexandria database"}}, "ground_state": {"method": "r²SCAN+rVV10", "program": "dft", "energy_above_hull_meV_per_atom": 7, "magnetic_order": "none"}, "notes_on_the_results": {"notes": ["By an estimate from runs of rigid layers, the crystal would gain 0.5 meV/Å² by sliding its layers to another stacking.", "Where the edges lie is less sure than the gap, since other valleys may come close.", "In HSE06, by the DFT code, at the same positions and without spin–orbit coupling, the layer's gap is 2.51 eV, indirect by 0.29 eV. The crystal's gap in HSE06 is 2.30 eV.", "In the DFT code's r²SCAN+rVV10, the layer's gap is 2.01 eV with spin–orbit coupling and 2.14 eV without."]}, "run_times": {"this_property": ["r²SCAN+rVV10 single point, 12 runs (9 atoms): from 7 s (12 k-points, cell with vacuum) to 10 s (48 k-points) on 4 vCPUs (AMD EPYC), summing to 1.8 min.", "r²SCAN+rVV10 relaxation in a fixed cell, 3 runs (9 atoms, 12 k-points, cell with vacuum): from 9 s to 19 s (both of those: 4 steps) on 16 vCPUs (Intel Xeon), summing to 41 s.", "r²SCAN+rVV10 single point with band energies, 6 runs (9 atoms, 12 k-points, cell with vacuum): from 9 s (bands at 21 k-points) to 35 s (bands at 44 k-points) on 16 vCPUs, summing to 1.8 min.", "HSE06 single point with band energies (9 atoms, 10 k-points, bands at 5 k-points, cell with vacuum): 32 s on 32 vCPUs (Intel Xeon).", "HSE06 single point with band energies (9 atoms, 36 k-points, bands at 5 k-points): 32 s on 16 vCPUs (Intel Xeon).", "r²SCAN+rVV10+SOC single point with band energies, 2 runs (9 atoms, 10 k-points, cell with vacuum): 23 s (with a search for the band edges over many further k-points) and 24 s (bands at 14 k-points) on 16 vCPUs (Intel Xeon).", "Together these used 85 vCPU-minutes."]}}